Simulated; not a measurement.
{"formula": "Ba3RhO6", "space_group": "C2/m", "property": "effective masses", "method": {"name": "r²SCAN without spin–orbit coupling or phonons, as the bare bands' conductivity masses, averaged over each edge's carriers at 300 K", "program": "The DFT code and BoltzTraP2 26.3.1", "known_error": "We have no test on magnets, whose masses depend strongly on the functional."}, "notes": ["A carrier's mass is the harmonic mean over directions.", "The distance to the next band is the least at one k-point, among the states within 0.1 eV of the edge.", "The masses are averaged over magnetic domains.", "The moments are held in their order, which a real crystal may have lost at 300 K. Another order, even of nearly the same energy, can halve or double a heavy mass.", "The remaining notes are on the crystal's structure and ground state.", "r²SCAN can choose the wrong magnetic order, or give one to a crystal that really has none."], "caution": "Some of these results are doubtful; see the notes after them.", "structure": {"cell": {"a": 10.429, "b": 6.042, "c": 6.323, "beta": 123.17}, "sites": [["Ba", "2a", 0, 0, 0], ["Ba", "4i", 0.2403, 0, 0.725], ["Rh", "2d", 0, 0.5, 0.5], ["O", "4i", 0.2931, 0, 0.2062], ["O", "8j", 0.0545, 0.2745, 0.3455]], "relaxed_in": "r²SCAN", "starting_structure": "a calculated one from the Alexandria database"}, "values": {"electron_mass_mₑ": 1.3, "electron_masses_by_direction_mₑ": {"normal to the bc plane": 0.86, "along c": 1.6, "along b": 1.8}, "electron_density_of_states_mass_mₑ": 2.1, "effective_density_of_conduction_states_at_300_K_per_cm3": 7.4e+19, "distance_to_the_next_conduction_band_of_its_spin_eV": 0.23, "hole_mass_mₑ": 2.8, "hole_masses_by_direction_mₑ": {"at 5° from the normal to the bc plane": 2.3, "at 5° from c": 2.7, "along b": 3.6}, "hole_density_of_states_mass_mₑ": 2.5, "effective_density_of_valence_states_at_300_K_per_cm3": 1e+20, "distance_to_the_next_valence_band_of_its_spin_eV": 0.11}, "ground_state": {"method": "r²SCAN", "program": "dft", "energy_above_hull_meV_per_atom": 43, "magnetic_order": "antiferromagnetic"}, "notes_on_the_results": {"notes": ["The gap of these bands, 0.52 eV, is well under HSE06's, 1.30, but HSE06 can overstate the gaps of such compounds, so either may be the nearer.", "The real crystal may be a metal, without these band edges.", "The magnetic cell is twice as large as the crystal's primitive cell. That folds the bands, so the next band can be the same one, brought from another wavevector.", "The remaining notes are on the crystal's structure and ground state.", "Without a U, the gap in r²SCAN of a compound with moments on an open d shell can be several times too narrow.", "The ground state leaves out spin–orbit coupling, which is strong on Rh, and can change or remove the moments, and with them the order and any gap."]}, "run_times": {"this_property": ["r²SCAN single point with band energies, 5 runs (20 atoms, 108 k-points, spin-polarised): from 30 s (bands at 85 k-points) to 64 s (bands at 320 k-points) on 16 vCPUs (AMD EPYC), summing to 4.2 min.", "BoltzTraP2, band interpolation and Boltzmann transport (20 atoms, 16 bands, 603 irreducible k-points): 13 s on 4 vCPUs (AMD EPYC).", "Together these used 69 vCPU-minutes."]}}